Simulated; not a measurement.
{"formula": "CrCmO3", "space_group": "Pnma", "property": "Bader charges", "method": {"name": "r²SCAN+U (U = 1 eV on Cr), with Bader's analysis of the density", "program": "our DFT code", "known_error": "In our tests on over 100 crystals, our DFT code's and VASP's mean charges of an element differed by 0.01 e in the median, and by about 0.3 e at most, in perchlorates, where our DFT code's match a calculation with all the electrons."}, "notes": ["A Bader charge is not an oxidation state: in a salt it's usually smaller, and in an alloy it also counts how the atoms share the space.", "Our own script averages the atoms' charges, and gives any maximum of the density on a bond between two like atoms of a non-metal or metalloid to those atoms.", "The values leave out spin–orbit coupling.", "The remaining notes are on the crystal's structure and ground state.", "Nearly all the compounds of Cm from which the hull is built are copies of like elements' compounds, so a missing competing phase is likelier than usual.", "In our tests on oxides, the gap in r²SCAN with a U missed measured ones by 0.5 eV on average, and was about as often too wide as too narrow.", "With spin–orbit coupling a gap in r²SCAN+U is usually too narrow, so it needn't be nearer the real one than the gap without.", "r²SCAN+U can choose the wrong magnetic order, or give one to a crystal that really has none."], "structure": {"cell": {"a": 5.537, "b": 7.691, "c": 5.389}, "sites": [["Cr", "4a", 0, 0, 0], ["Cm", "4c", 0.052, 0.25, 0.4874], ["O", "4c", 0.4772, 0.25, 0.5875], ["O", "8d", 0.2075, 0.5462, 0.7057]], "relaxed_in": "r²SCAN+U (U = 1 eV on Cr)", "starting_structure": "a guess, made by putting other elements into another crystal's structure, with its cell estimated from like compounds, by learned potentials and a fit to DFT's volumes"}, "values": {"mean_charges_e": {"Cr": 1.85, "Cm": 2.11, "O": -1.32}, "mean_basin_volumes_Å3": {"Cr": 7.4, "Cm": 16.1, "O": 11.3}}, "ground_state": {"method": "r²SCAN+U", "program": "our DFT code", "energy_above_hull_meV_per_atom": 0, "magnetic_order": "antiferromagnetic"}, "run_times": {"this_property": ["Our DFT code, r²SCAN+U single point with Bader charges (20 atoms, 180 k-points, spin-polarised): 2.4 min on 16 vCPUs (Intel Xeon)."]}}